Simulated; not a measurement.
{"layers_of": "CH3O", "formula": "CH3O", "series": "Only the coverage changes.", "face": "IrAl(110)", "about": "Part of a network of reactions for the thermal atomic layer deposition of IrAl on itself. The slab was cut from the crystal at rev-vdW-DF2's lattice (a = 3.006 Å), and is 6.5 Å thick, with its lowest 50% of atoms held and Al and Ir outermost. In rev-vdW-DF2 it had the lowest surface energy, by only 1 to 3%, of 8 endings of 5 low-index faces that aren't polar, each in its smallest cell, at chemical potentials midway between those of the film's equilibria with its two neighbouring solids. In rev-vdW-DF2's tests of this slab with Cl, CO and an adatom, a finer k-mesh than the energies' moved an energy of adsorption by up to 0.04 eV (2.2%), a wider cell (where the site was the same) by 0.02 eV (1.0%), and more held layers by 0.08 eV (4.1%), where the percentages are of those energies' mean size.", "method": "Plane-wave PAW DFT in our DFT code. rev-vdW-DF2 made the structures and vibrations, from starts that learned potentials proposed, and r²SCAN+rVV10, optB88-vdW and RPBE are single points on those structures. optB88-vdW is close kin to rev-vdW-DF2, so their agreement shows little. RPBE has no dispersion, so it binds large fragments too weakly, to the slab and to each other. A star marks what is adsorbed. Energies are electronic, with no zero-point energy unless they say so. PET-MAD ran with D3 dispersion. The slab is Al32Ir32, with its lowest 32 atoms held, in a cell of 1.02 nm² by 25 Å, with a dipole correction. Its k-mesh is 2×2 shifted for structures and 3×3 for energies, which are extrapolated from a Gaussian smearing of 0.2 eV. Each energy had a search for lower electronic states. rev-vdW-DF2's also tested for a magnet, and the other methods have spin only where it found one. Each layer is the lowest that was found with every copy whole and touching the slab, and with no atom of the slab over about 1.8 Å from its site. It has to repeat with the cell, so an order that doesn't fit is missed. Copies may not come within bonding distance, of about 1.25 single bonds, except by metal, Si or B atoms, or as bare P. Nothing here tests a layer against breaking up, or against a compound of the film.", "known_errors": ["Against 9 binding energies of H, O and small molecules on Ru, Rh and Ir, derived from measurements, the mean absolute error was 0.33 eV (29% of the mean size) in rev-vdW-DF2, 0.49 (43%) in r²SCAN+rVV10, 0.33 (29%) in optB88-vdW and 0.29 (25%) in RPBE. In rev-vdW-DF2, all of them were too strong. RPBE's error is mostly that of NH₃ and two alkanes, which it binds too weakly or not at all. In rev-vdW-DF2, 7 differences between them of over 0.2 eV (0.61 on average) were 25% off, and 100% had the right sign. So rev-vdW-DF2 missed our pass mark (0.2 eV and 25%, with differences under 50% off and 85% right in sign). Trends between faces are barely tested. No measured case had a halogen, a precursor or a large ligand, or was on Mo or a compound.", "Against the 7 densest layers seen in vacuum on Ru and Rh, the mean absolute error was 0.10 of a layer (17% of the mean size) in rev-vdW-DF2, 0.14 (23%) in r²SCAN+rVV10, 0.10 (17%) in optB88-vdW and 0.08 (14%) in RPBE. Ours end where one more molecule binds by under 30 kT, partly at assumed temperatures, and Cl's and Br's were 56% and 31% too dense in rev-vdW-DF2, though slow sticking may limit the measured ones. Against 2 measured falls of binding with coverage on Ru, the mean absolute error was 0.18 eV (41% of the mean size) in rev-vdW-DF2, 0.15 (34%) in r²SCAN+rVV10, 0.18 (40%) in optB88-vdW and 0.07 (16%) in RPBE. So rev-vdW-DF2 met our pass mark (20% in the layers, and 0.2 eV and 50% in the falls). No measured case was of a large ligand, or on Mo or a compound.", "For 42 random fragments and faces, a search twice as long from another seed differed by 0.010 eV a copy on average over 216 counts (4% of their mean change with coverage), and 0.24 at worst, where no atom of the slab had moved by over 0.8 Å. Where one had, it was 0.037 eV a copy on average over 69 counts (11% of their mean change with coverage), and 0.23 at worst.", "In 54 random cases with no spin in the narrower cells, VASP's r²SCAN+rVV10 gave the changes in a copy's mean energy with coverage within 0.011 eV of this program's on average (2.4% of their mean size), and 0.05 eV at worst."], "search": "At each count the learned potential PET-MAD began 48 to 96 relaxations, of ordered and random arrangements and of changes to the lowest. Another learned potential also ranked the lowest, with short anneals. DFT relaxed up to 5 of each count, and a lower one may exist.", "reaction": "CH4(g) + H2O(g) → CH3O* + 1.5 H2(g)", "how_to_read": "A further copy's energy is the mean for those added since the row before. Structures have z from the clean slab's highest atom, and leave out H. Distances between copies leave out H. Only the last listed copy vibrates, with everything else still, and it needn't be a typical one.", "clean_face_in_rev-vdW-DF2": {"sides_Å": [[10.41, 0.0], [-3.47, 9.82]], "repeats_of_its_smallest_cell": 8, "work_function_eV": 5.22, "highest_atoms_Å": "Al 6.94 6.14 -2.25; Al 1.74 6.14 -2.25; Al 5.21 3.68 -2.25; Al 8.68 1.23 -2.25; Al 0.00 3.68 -2.25; Al 3.47 1.23 -2.25; Al 3.47 8.59 -2.25; Al -1.74 8.59 -2.25; Ir 4.34 6.14 -2.33; Ir -0.87 6.14 -2.33; Ir 2.60 3.68 -2.33; Ir 6.08 1.23 -2.33; Ir 7.81 3.68 -2.33; Ir 0.87 1.23 -2.33; Ir 0.87 8.59 -2.33; Ir 6.08 8.59 -2.33; Al 5.21 7.36 0.00; Al 0.00 7.36 0.00; Al 3.47 4.91 0.00; Al 6.94 2.45 0.00; Al -1.73 4.91 0.00; Al 1.74 2.45 0.00; Al 5.21 0.00 0.00; Al 0.00 0.00 0.00; Ir 6.08 4.91 -0.25; Ir 0.87 4.91 -0.25; Ir 4.34 2.45 -0.24; Ir 7.81 0.00 -0.24; Ir -0.87 2.45 -0.24; Ir 2.60 0.00 -0.24; Ir 2.60 7.36 -0.25; Ir -2.60 7.36 -0.25"}, "layers": [{"copies": 1, "per_nm²": 1.0, "each_further_copy_eV": {"rev-vdW-DF2": 0.32, "r²SCAN+rVV10": 0.34, "optB88-vdW": 0.2, "RPBE": 1.14, "range": "0.94 eV, 188% of their mean size (0.14 eV without RPBE)", "signs": "agree"}, "in_rev-vdW-DF2": {"copies_by_their_bonds": {"O to 2 Al and 1 Ir": 1}, "bonds_to_the_slab_Å": {"O–Al": "2.00", "O–Ir": "2.27"}, "mean_bader_charge_e": -0.8, "work_function_eV": 4.6, "largest_move_of_a_slab_atom_Å": 0.17, "the_last_copy's_wavenumbers_cm-1": "104 110 168 273 282 317 944 1128 1143 1403 1431 1441 2944 3027 3033", "structure_Å": "C 3.65 -0.74 2.62; O 3.89 -0.91 1.19"}}, {"copies": 3, "per_nm²": 2.9, "each_further_copy_eV": {"rev-vdW-DF2": 0.32, "r²SCAN+rVV10": 0.34, "optB88-vdW": 0.21, "RPBE": 1.14, "range": "0.93 eV, 185% of their mean size (0.13 eV without RPBE)", "signs": "agree"}, "mean_of_all_copies_eV": {"rev-vdW-DF2": 0.32, "r²SCAN+rVV10": 0.34, "optB88-vdW": 0.21, "RPBE": 1.14}, "in_rev-vdW-DF2": {"copies_by_their_bonds": {"O to 2 Al and 1 Ir": 3}, "bonds_to_the_slab_Å": {"O–Al": "1.99 to 2.01", "O–Ir": "2.27 to 2.31"}, "to_the_nearest_other_copy_Å": "5.11", "mean_bader_charge_e": -0.82, "work_function_eV": 3.58, "largest_move_of_a_slab_atom_Å": 0.18, "the_last_copy's_wavenumbers_cm-1": "98 101 167 273 278 314 963 1126 1141 1398 1428 1437 2924 3004 3014", "structure_Å": "C 3.60 6.65 2.64; O 3.85 6.46 1.23; C -1.52 6.60 2.64; O -1.31 6.45 1.22; C 0.14 1.75 2.64; O 0.40 1.58 1.23"}}, {"copies": 4, "per_nm²": 3.9, "each_further_copy_eV": {"rev-vdW-DF2": 0.51, "r²SCAN+rVV10": 0.55, "optB88-vdW": 0.38, "RPBE": 1.4, "range": "1.02 eV, 144% of their mean size (0.17 eV without RPBE)", "signs": "agree"}, "mean_of_all_copies_eV": {"rev-vdW-DF2": 0.37, "r²SCAN+rVV10": 0.39, "optB88-vdW": 0.25, "RPBE": 1.21}, "in_rev-vdW-DF2": {"copies_by_their_bonds": {"O to 2 Al and 1 Ir": 4}, "bonds_to_the_slab_Å": {"O–Al": "2.01 to 2.02", "O–Ir": "2.30"}, "to_the_nearest_other_copy_Å": "3.23", "mean_bader_charge_e": -0.82, "work_function_eV": 3.29, "largest_move_of_a_slab_atom_Å": 0.14, "the_last_copy's_wavenumbers_cm-1": "107 116 213 252 272 316 946 1120 1137 1391 1425 1441 2916 2995 3007", "structure_Å": "C 3.45 3.08 2.68; O 3.08 3.34 1.30; C 3.48 6.74 2.68; O 3.86 6.48 1.30; C 10.40 -1.83 2.68; O 10.03 -1.57 1.30; C 0.01 1.83 2.68; O 0.39 1.57 1.30"}}, {"copies": 6, "per_nm²": 5.9, "each_further_copy_eV": {"rev-vdW-DF2": 0.51, "r²SCAN+rVV10": 0.54, "optB88-vdW": 0.36, "RPBE": 1.4, "range": "1.04 eV, 148% of their mean size (0.18 eV without RPBE)", "signs": "agree"}, "mean_of_all_copies_eV": {"rev-vdW-DF2": 0.41, "r²SCAN+rVV10": 0.44, "optB88-vdW": 0.28, "RPBE": 1.27}, "in_rev-vdW-DF2": {"copies_by_their_bonds": {"O to 2 Al and 1 Ir": 5, "O to 1 Al and 1 Ir": 1}, "bonds_to_the_slab_Å": {"O–Al": "1.88 to 2.06", "O–Ir": "2.25 to 2.33"}, "to_the_nearest_other_copy_Å": "3.00 to 3.08", "mean_bader_charge_e": -0.81, "work_function_eV": 2.9, "largest_move_of_a_slab_atom_Å": 0.31, "the_last_copy_is_bonded": "O to 2 Al and 1 Ir", "the_last_copy's_wavenumbers_cm-1": "120 146 253 258 270 328 957 1116 1139 1391 1420 1444 2906 2978 3013", "structure_Å": "C -1.11 1.32 2.71; O -0.21 1.35 1.60; C 6.81 7.74 2.72; O 6.49 8.14 1.37; C 5.41 2.08 2.62; O 5.62 1.63 1.26; C 0.09 9.10 2.70; O 0.35 9.05 1.29; C 1.57 4.07 2.68; O 1.99 4.07 1.30; C 3.48 6.94 2.65; O 3.83 6.53 1.32"}}, {"copies": 7, "per_nm²": 6.8, "mean_of_all_copies_eV": {"rev-vdW-DF2": 0.42, "r²SCAN+rVV10": 0.46, "optB88-vdW": 0.26, "RPBE": 1.29}, "in_rev-vdW-DF2": {"copies_by_their_bonds": {"O to 2 Al and 1 Ir": 4, "O to 1 Al and 1 Ir": 1, "O to 1 Al": 1, "O to 2 Al": 1}, "bonds_to_the_slab_Å": {"O–Al": "1.77 to 2.06", "O–Ir": "2.26 to 2.34"}, "to_the_nearest_other_copy_Å": "2.74 to 3.04", "mean_bader_charge_e": -0.81, "work_function_eV": 3.3, "largest_move_of_a_slab_atom_Å": 1.35, "the_last_copy_is_bonded": "O to 2 Al", "the_last_copy's_wavenumbers_cm-1": "123 184 217 250 286 345 954 1120 1144 1402 1429 1447 2935 3017 3042", "structure_Å": "C 3.49 3.13 2.64; O 3.12 3.25 1.25; C 7.91 1.16 2.72; O 7.09 1.12 1.56; C -1.87 7.72 3.74; O -0.75 7.99 2.95; C 0.19 5.07 2.60; O -0.24 5.70 1.37; C 7.13 4.46 2.73; O 7.44 4.12 1.36; C 2.16 8.14 2.67; O 1.49 8.13 1.38; C 1.12 0.90 2.67; O 1.15 1.03 1.23"}}, {"copies": 8, "per_nm²": 7.8, "mean_of_all_copies_eV": {"rev-vdW-DF2": 0.47, "r²SCAN+rVV10": 0.5, "optB88-vdW": 0.31, "RPBE": 1.35}, "in_rev-vdW-DF2": {"copies_by_their_bonds": {"O to 2 Al and 1 Ir": 3, "O to 2 Al": 3, "O to 1 Al": 2}, "bonds_to_the_slab_Å": {"O–Al": "1.76 to 2.09", "O–Ir": "2.25 to 2.29"}, "to_the_nearest_other_copy_Å": "2.73 to 3.09", "mean_bader_charge_e": -0.81, "work_function_eV": 2.99, "largest_move_of_a_slab_atom_Å": 1.29, "the_last_copy_is_bonded": "O to 2 Al", "the_last_copy's_wavenumbers_cm-1": "127 157 221 230 286 349 960 1113 1138 1399 1420 1444 2931 3036 3085", "structure_Å": "C 3.68 3.25 2.64; O 3.19 3.27 1.29; C 6.42 7.81 2.67; O 6.45 8.23 1.29; C 7.86 1.18 2.75; O 7.03 1.18 1.59; C -0.57 8.20 4.19; O -0.87 7.86 2.88; C 0.28 5.07 2.62; O -0.14 5.68 1.39; C 7.45 4.45 2.77; O 7.57 4.10 1.37; C 2.27 8.17 2.65; O 1.57 8.14 1.39; C 1.36 0.93 2.69; O 1.23 0.97 1.26"}}, {"copies": 9, "per_nm²": 8.8, "mean_of_all_copies_eV": {"rev-vdW-DF2": 0.48, "r²SCAN+rVV10": 0.54, "optB88-vdW": 0.29, "RPBE": 1.35}, "in_rev-vdW-DF2": {"copies_by_their_bonds": {"O to 2 Al and 1 Ir": 4, "O to 1 Al": 3, "O to 2 Al": 2}, "bonds_to_the_slab_Å": {"O–Al": "1.76 to 2.05", "O–Ir": "2.29 to 2.36"}, "to_the_nearest_other_copy_Å": "2.85 to 2.99", "mean_bader_charge_e": -0.82, "work_function_eV": 3.35, "largest_move_of_a_slab_atom_Å": 1.33, "the_last_copy_is_bonded": "O to 2 Al and 1 Ir", "the_last_copy's_wavenumbers_cm-1": "162 200 269 283 299 387 936 1126 1148 1402 1426 1445 2916 2994 3039", "structure_Å": "C 6.74 2.21 3.78; O 6.65 1.90 2.42; C 7.91 8.83 4.12; O 8.11 9.04 2.75; C -0.27 5.88 2.63; O -0.49 5.94 1.20; C 3.34 5.36 3.68; O 3.67 5.55 2.34; C 3.26 2.26 2.65; O 2.98 2.94 1.40; C 1.22 8.73 2.63; O 1.12 8.46 1.20; C -0.09 2.09 2.68; O 0.23 1.55 1.38; C 4.85 8.80 2.65; O 5.52 8.97 1.37; C 6.99 5.20 2.59; O 7.32 4.47 1.38"}}, {"copies": 10, "per_nm²": 9.8, "mean_of_all_copies_eV": {"rev-vdW-DF2": 0.61, "r²SCAN+rVV10": 0.62, "optB88-vdW": 0.44, "RPBE": 1.57}, "in_rev-vdW-DF2": {"copies_by_their_bonds": {"O to 2 Al and 1 Ir": 4, "O to 2 Al": 2, "O to 1 Al and 1 Ir": 2, "O to 1 Al": 2}, "bonds_to_the_slab_Å": {"O–Al": "1.78 to 2.16", "O–Ir": "2.21 to 2.32"}, "to_the_nearest_other_copy_Å": "2.67 to 2.96", "mean_bader_charge_e": -0.8, "work_function_eV": 3.23, "largest_move_of_a_slab_atom_Å": 1.29, "the_last_copy_is_bonded": "O to 2 Al and 1 Ir", "the_last_copy's_wavenumbers_cm-1": "182 251 266 302 331 426 940 1115 1135 1392 1433 1441 2964 3051 3091", "structure_Å": "C 6.26 0.74 2.74; O 6.36 0.84 1.30; C 6.38 5.61 2.57; O 5.47 5.90 1.51; C 1.66 7.51 2.58; O 1.32 8.01 1.27; C 8.61 2.60 2.58; O 8.26 3.10 1.27; C 3.93 3.72 2.67; O 3.35 3.49 1.37; C -0.69 5.65 2.74; O -0.58 5.75 1.30; C 2.91 0.71 2.57; O 2.00 1.00 1.51; C 0.96 2.84 4.20; O 1.17 3.28 2.90; C 4.43 7.75 4.20; O 4.64 8.19 2.90; C 0.47 -1.20 2.67; O -0.12 -1.42 1.37"}}, {"copies": 12, "per_nm²": 11.7, "mean_of_all_copies_eV": {"rev-vdW-DF2": 0.8, "r²SCAN+rVV10": 0.81, "optB88-vdW": 0.6, "RPBE": 1.77}, "in_rev-vdW-DF2": {"copies_by_their_bonds": {"O to 1 Al": 4, "O to 2 Al": 4, "O to 1 Al and 1 Ir": 2, "O to 2 Al and 1 Ir": 2}, "bonds_to_the_slab_Å": {"O–Al": "1.75 to 2.08", "O–Ir": "2.18 to 2.22"}, "to_the_nearest_other_copy_Å": "2.62 to 2.82", "mean_bader_charge_e": -0.81, "work_function_eV": 3.47, "largest_move_of_a_slab_atom_Å": 1.58, "the_last_copy_is_bonded": "O to 2 Al", "the_last_copy's_wavenumbers_cm-1": "193 238 306 333 363 431 898 1127 1167 1418 1443 1474 2976 3065 3107", "structure_Å": "C 0.53 0.32 4.47; O 0.92 0.14 3.15; C 0.91 5.61 2.89; O 0.53 6.02 1.57; C 7.85 0.71 2.89; O 7.47 1.11 1.57; C 7.74 4.68 2.68; O 7.63 4.03 1.38; C 6.34 7.64 2.73; O 6.35 8.34 1.44; C 5.94 2.67 4.44; O 5.89 2.59 3.06; C 4.00 5.23 4.47; O 4.39 5.05 3.15; C 0.80 9.59 2.68; O 0.68 8.94 1.37; C -1.00 7.58 4.44; O -1.06 7.50 3.06; C 3.33 7.60 2.32; O 3.79 6.75 1.25; C -0.14 2.69 2.32; O 0.32 1.85 1.25; C 2.87 2.73 2.73; O 2.88 3.43 1.44"}}, {"copies": 13, "per_nm²": 12.7, "mean_of_all_copies_eV": {"rev-vdW-DF2": 1.01, "r²SCAN+rVV10": 1.03, "optB88-vdW": 0.83, "RPBE": 2.08}, "in_rev-vdW-DF2": {"copies_by_their_bonds": {"O to 2 Al and 1 Ir": 6, "O to 1 Al": 5, "O to 1 Al and 1 Ir": 2}, "bonds_to_the_slab_Å": {"O–Al": "1.73 to 2.09", "O–Ir": "2.15 to 2.33"}, "to_the_nearest_other_copy_Å": "2.46 to 2.68", "mean_bader_charge_e": -0.79, "work_function_eV": 3.76, "largest_move_of_a_slab_atom_Å": 1.33, "the_last_copy_is_bonded": "O to 2 Al and 1 Ir", "the_last_copy's_wavenumbers_cm-1": "262 289 353 405 466 560 989 1120 1166 1408 1427 1489 3100 3207 3270", "structure_Å": "C 6.73 10.22 3.97; O 6.68 9.79 2.65; C 1.51 7.03 2.55; O 1.38 7.76 1.31; C 4.29 0.24 4.32; O 4.53 -0.04 2.99; C 6.80 5.18 2.90; O 7.13 5.18 1.51; C 5.43 2.53 2.43; O 5.56 1.83 1.17; C 1.46 3.72 2.50; O 1.87 3.87 1.14; C 7.15 -0.37 2.95; O 6.79 -0.28 1.57; C 8.47 2.30 2.37; O 8.24 3.02 1.14; C 3.67 4.89 3.99; O 3.76 4.86 2.61; C -1.44 7.60 2.61; O -1.36 6.95 1.32; C 5.53 7.44 3.95; O 5.18 7.29 2.62; C -0.79 4.65 4.25; O -0.95 4.82 2.89; C 2.16 1.05 2.45; O 1.58 1.06 1.14"}}], "denser_layers": "The search stopped once further copies bound over 3.5 eV more weakly than a lone one on PET-MAD. The last rows may lie past any real saturation.", "lower_structures": ["In rev-vdW-DF2, with 13 in the cell, a start in which one of the slab's atoms left its site ended 0.23 eV a cell lower, so that layer is at best metastable."], "whether_the_methods_agree_on_further_copies": {"margin_eV": 0.05, "on_each_member's_sign": {"agree": 4, "disagree": 0}, "on_each_pair's_order": {"agree": 4, "disagree": 0, "too_close_to_tell": 2}}, "doubts": ["Some of these results are doubtful; see the notes after them."], "notes_on_the_results": {"doubts": ["With 7, 8, 9, 10, 12, 13 in the cell, atoms of the slab move by up to 1.6 Å, which the listed structures don't show. So those energies include a lifting of atoms or a rebuilding of the face, which wasn't searched for itself. They can lie several eV a cell above the lowest, so no further copy's energy is listed between such a row and the next."]}, "run_times": ["a search for a fragment's layers with the learned potential PET-MAD (134 atoms): 4,133 s on 16 vCPUs (AMD EPYC).", "anneals by molecular dynamics, and relaxations with a learned potential, and not DFT, 10 runs (69 to 129 atoms): 82 to 122 s each on one shared H100.", "relaxations with a learned potential, and not DFT, 10 runs (69 to 129 atoms): 1 to 2 s each on one shared H100.", "rev-vdW-DF2 relaxation of a slab in our DFT code, 43 runs (64 to 129 atoms): 18 to 283 s each on 16 vCPUs (AMD EPYC, Intel Xeon).", "rev-vdW-DF2 single point on a slab in our DFT code, with a search for lower electronic states, 12 runs (64 to 129 atoms): 13 to 376 s each on 16 vCPUs (AMD EPYC).", "r²SCAN+rVV10 single point on a slab in our DFT code, with a search for lower electronic states, 11 runs (64 to 129 atoms): 79 to 191 s each on 16 vCPUs (AMD EPYC, Intel Xeon).", "optB88-vdW single point on a slab in our DFT code, with a search for lower electronic states, 11 runs (64 to 129 atoms): 30 to 65 s each on 16 vCPUs (AMD EPYC).", "RPBE single point on a slab in our DFT code, with a search for lower electronic states, 11 runs (64 to 129 atoms): 19 to 59 s each on 16 vCPUs (AMD EPYC).", "rev-vdW-DF2 force constants of an adsorbate by finite differences in our DFT code, 10 runs (69 to 129 atoms): 440 to 597 s each on 16 vCPUs (AMD EPYC)."]}